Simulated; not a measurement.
{"formula": "Hf2VFe5B2", "space_group": "P4/mbm", "property": "electric field gradients and quadrupole couplings", "method": {"name": "r²SCAN", "program": "dft", "known_error": "In our tests on 74 crystals, none a known magnet or with a U, 83 quadrupole couplings lay typically 10% from the measured ones, but small ones can be far off, and in four salts with nearly degenerate d orbitals Fe's Mössbauer splittings were mostly 1.6 to 3 times too large."}, "notes": ["The gradients are for atoms at rest. Vzz is the tensor's principal value of largest size. A coupling is the size of eQVzz/h, for the isotope's tabulated quadrupole moment Q (Stone, IAEA, INDC(NDS)-0833, 2021). A site's number counts its element's sites in the structure's order.", "Spin–orbit coupling is left out, which can move the gradients at and beside Hf. In our tests it moved some heavy elements' by next to nothing, and Bi's in Bi₂Se₃ by over half.", "The gradients are those of the magnetic state, whose order, uneven filling of the orbitals or slight distortion can give a site a gradient or an asymmetry that the structure's symmetry forbids. Where it makes a site's atoms differ, the largest is given. An NQR line leaves out the hyperfine field of that order, which would split it.", "The remaining notes are on the crystal's structure and ground state.", "r²SCAN puts the magnetic metals Cr, Fe and Co too low in energy beside many of their compounds, so one that has been made can seem unstable, most of all where that element is among its competing phases."], "caution": "Some of these results are doubtful; see the notes after them.", "values": {"sites": {"Hf": {"Vzz_1e21_V_per_m2": 15.1, "asymmetry": 0.76, "isotope": "177Hf", "quadrupole_coupling_size_MHz": 1232, "highest_NQR_line_MHz": 248}, "V": {"Vzz_1e21_V_per_m2": -0.57, "asymmetry": 0.0, "isotope": "51V", "quadrupole_coupling_size_MHz": 0.712, "highest_NQR_line_MHz": 0.153}, "Fe1": {"Vzz_1e21_V_per_m2": 5.43, "asymmetry": 0.17}, "Fe2": {"Vzz_1e21_V_per_m2": -2.82, "asymmetry": 0.61}, "B": {"Vzz_1e21_V_per_m2": -0.05, "asymmetry": 0.82, "Vzz_axis": "at right angles to c", "isotope": "11B", "quadrupole_coupling_size_MHz": 0.044, "highest_NQR_line_MHz": 0.025}}}, "structure": {"cell": {"a": 8.747, "c": 2.916}, "sites": [["Hf", "4g", 0.1757, 0.6757, 0], ["V", "2a", 0, 0, 0], ["Fe", "2c", 0, 0.5, 0.5], ["Fe", "8j", 0.0675, 0.2162, 0.5], ["B", "4g", 0.3792, 0.8792, 0]], "relaxed_in": "r²SCAN", "starting_structure": "a calculated one from the Alexandria database"}, "ground_state": {"method": "r²SCAN", "program": "dft", "energy_above_hull_meV_per_atom": 182, "magnetic_order": "ferrimagnetic", "kind_of_order_is_decided_in_this_method": false}, "notes_on_the_results": {"notes": ["By Löwdin's projections, B's p orbital along the axis of Vzz holds 0.96 electrons, and the two across it 0.94 each on average. These counts move charge from anions to cations, so they compare only between sites with like neighbours, and to about 0.03 electron. In our tests an imbalance of under 0.2 electron followed the gradient poorly.", "At Hf, V, Fe1 and Fe2, a coarser mesh of k-points may change the gradient by up to a quarter, or by 0.04 × 10²¹ V/m² where it is small.", "Where the asymmetry is near 1, Vzz's sign and axis say little.", "The remaining notes are on the crystal's structure and ground state.", "The magnetic order is undecided, since the lowest states are too close to rank with confidence. DFT often gives a metal weak moments that the real one lacks, so this one's may not be real."]}, "run_times": {"this_property": ["r²SCAN single point with electric field gradients, 2 runs (20 atoms, spin-polarised): 70 s (384 k-points) and 4.2 min (832 k-points) on 16 vCPUs.", "r²SCAN single point (20 atoms, 384 k-points, spin-polarised): 80 s on 16 vCPUs (AMD EPYC).", "Together these used 1.8 vCPU-hours."]}}